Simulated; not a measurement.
{"formula": "Sc2MgZr4", "space_group": "Cmmm", "property": "magnetic ground state among collinear orders", "method": {"name": "r²SCAN", "program": "dft", "known_error": "On metals with no moment on V to Ni or in an f shell in our tests, it told rightly whether a magnet has a net moment or is an antiferromagnet in 4 of 7, gave moments to 7 of 18 that have no magnetic order, and made weak magnets' moments several times too large. Its competing phases and elements may have used any of our builds. Put on one zero, their energies agreed within 0.13 meV per atom in nine of ten, but about one magnetic run in fifty ended in another state."}, "notes": ["The moments are spins alone, and a site's is that within a sphere whose radius is about 0.4 of its atom's shortest bond.", "A label such as Zr2 counts that element's sites, in the structure's order."], "caution": "Some of these results are doubtful; see the notes after them.", "values": {"magnetic_order": "ferromagnetic", "kind_of_order_is_decided_in_this_method": false, "net_moment_μB_per_formula_unit": 0.76, "magnetisation_T": 0.053, "site_moments_μB": {"Sc": 0.17, "Zr2": 0.05}, "spin_polarisation_at_fermi_level_percent": -11, "list_of_orders": [{"order": "parallel spins", "energy_meV_per_magnetic_atom": 0}, {"order": "spins opposed in all of the Sc–Sc pairs at 14.16 Å", "energy_meV_per_magnetic_atom": 0.3}, {"order": "no moments", "energy_meV_per_magnetic_atom": 3.6}]}, "structure": {"cell": {"a": 3.141, "b": 34.283, "c": 3.106}, "sites": [["Sc", "4i", 0, 0.2065, 0], ["Mg", "2c", 0.5, 0, 0.5], ["Zr", "4i", 0, 0.071, 0], ["Zr", "4j", 0, 0.3622, 0.5]], "relaxed_in": "r²SCAN", "starting_structure": "a calculated one from the Alexandria database"}, "ground_state": {"method": "r²SCAN", "program": "dft", "energy_above_hull_meV_per_atom": 117}, "notes_on_the_results": {"notes": ["By their coarse meshes of k-points, the list's energies can be several meV off.", "The polarisation is averaged over about 0.1 eV, and is negative since it favours the minority spin.", "The magnetic order is undecided, since the lowest states are too close to rank with confidence. One of them has opposed spins and no net moment, and the values are for another. DFT often gives a metal weak moments that the real one lacks, so this one's may not be real.", "No state is clearly lower than this one, of those found from 13 collinear starts. The list's distances and energies, per Sc, are from rougher runs with fewer k-points, on the structure relaxed from parallel spins. With the full k-points, and relaxed only where that promised a gain, the best other state lies 0.4 meV per Sc higher. One rougher run, whose opposed spins are slight within the atomic spheres, ended 0.7 meV per Sc below parallel spins, and isn't counted among the other states."]}}